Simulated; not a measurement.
{"formula": "Ti6Ga3Al", "space_group": "P2_1/m", "property": "electric field gradients and quadrupole couplings", "method": {"name": "r²SCAN", "program": "dft", "known_error": "In our tests on 74 crystals, none a known magnet or with a U, 83 quadrupole couplings lay typically 10% from the measured ones, but small ones can be far off, and in four salts with nearly degenerate d orbitals Fe's Mössbauer splittings were mostly 1.6 to 3 times too large."}, "notes": ["The gradients are for atoms at rest. Vzz is the tensor's principal value of largest size. A coupling is the size of eQVzz/h, for the isotope's tabulated quadrupole moment Q (Stone, IAEA, INDC(NDS)-0833, 2021). A site's number counts its element's sites in the structure's order.", "The gradients are those of the magnetic state, whose order, uneven filling of the orbitals or slight distortion can give a site a gradient or an asymmetry that the structure's symmetry forbids. Where it makes a site's atoms differ, the largest is given. An NQR line leaves out the hyperfine field of that order, which would split it.", "The remaining notes are on the crystal's structure and ground state.", "r²SCAN can give a metal moments that are too large, or that the real one lacks, and can choose the wrong order."], "caution": "Some of these results are doubtful; see the notes after them.", "values": {"sites": {"Ti1": {"Vzz_1e21_V_per_m2": -1.12, "asymmetry": 0.02, "isotope": "49Ti", "quadrupole_coupling_size_MHz": 6.71, "highest_NQR_line_MHz": 1.44}, "Ti2": {"Vzz_1e21_V_per_m2": -1.95, "asymmetry": 0.19, "isotope": "49Ti", "quadrupole_coupling_size_MHz": 11.7, "highest_NQR_line_MHz": 2.49}, "Ti3": {"Vzz_1e21_V_per_m2": -0.6, "asymmetry": 0.18, "isotope": "49Ti", "quadrupole_coupling_size_MHz": 3.59, "highest_NQR_line_MHz": 0.766}, "Ti4": {"Vzz_1e21_V_per_m2": 1.77, "asymmetry": 0.39, "isotope": "49Ti", "quadrupole_coupling_size_MHz": 10.6, "highest_NQR_line_MHz": 2.23}, "Ti5": {"Vzz_1e21_V_per_m2": 1.82, "asymmetry": 0.96, "isotope": "49Ti", "quadrupole_coupling_size_MHz": 10.9, "highest_NQR_line_MHz": 2.1}, "Ti6": {"Vzz_1e21_V_per_m2": 2.44, "asymmetry": 0.23, "isotope": "49Ti", "quadrupole_coupling_size_MHz": 14.6, "highest_NQR_line_MHz": 3.11}, "Ga1": {"Vzz_1e21_V_per_m2": 2.28, "asymmetry": 0.97, "isotope": "69Ga", "quadrupole_coupling_size_MHz": 9.42, "highest_NQR_line_MHz": 5.4}, "Ga2": {"Vzz_1e21_V_per_m2": -3.56, "asymmetry": 0.91, "isotope": "69Ga", "quadrupole_coupling_size_MHz": 14.7, "highest_NQR_line_MHz": 8.31}, "Ga3": {"Vzz_1e21_V_per_m2": -2.82, "asymmetry": 0.31, "isotope": "69Ga", "quadrupole_coupling_size_MHz": 11.6, "highest_NQR_line_MHz": 5.92}, "Al": {"Vzz_1e21_V_per_m2": 0.86, "asymmetry": 0.9, "Vzz_axis": "at 60° to its shortest bond (to Ti)", "isotope": "27Al", "quadrupole_coupling_size_MHz": 3.04, "highest_NQR_line_MHz": 0.817}}}, "structure": {"cell": {"a": 7.746, "b": 4.527, "c": 9.606, "beta": 107.55}, "sites": [["Ti", "2e", 0.0396, 0.25, 0.4173], ["Ti", "2e", 0.2474, 0.25, 0.0059], ["Ti", "2e", 0.3536, 0.25, 0.2974], ["Ti", "2e", 0.417, 0.25, 0.6004], ["Ti", "2e", 0.6587, 0.25, 0.2108], ["Ti", "2e", 0.8565, 0.25, 0.8216], ["Ga", "2e", 0.1386, 0.25, 0.7116], ["Ga", "2e", 0.7262, 0.25, 0.5276], ["Ga", "2e", 0.962, 0.25, 0.1207], ["Al", "2e", 0.548, 0.25, 0.8933]], "relaxed_in": "r²SCAN", "starting_structure": "a calculated one from the Alexandria database"}, "ground_state": {"method": "r²SCAN", "program": "dft", "energy_above_hull_meV_per_atom": 85, "magnetic_order": "ferrimagnetic"}, "notes_on_the_results": {"notes": ["By Löwdin's projections, Al's p orbital along the axis of Vzz holds 0.80 electrons, and the two across it 0.90 each on average. These counts move charge from anions to cations, so they compare only between sites with like neighbours, and to about 0.03 electron. In our tests an imbalance of under 0.2 electron followed the gradient poorly.", "At Ti1, Ti2, Ti3, Ti4, Ti5, Ti6, Ga1, Ga2 and Ga3, a coarser mesh of k-points may change the gradient by up to a quarter, or by 0.04 × 10²¹ V/m² where it is small.", "Where the asymmetry is near 1, Vzz's sign and axis say little."]}, "run_times": {"this_property": ["r²SCAN single point with electric field gradients, 2 runs (20 atoms, spin-polarised): 3.8 min (280 k-points) and 5.2 min (588 k-points) on 16 vCPUs (Intel Xeon).", "r²SCAN single point (20 atoms, 280 k-points, spin-polarised): 3.6 min on 16 vCPUs (Intel Xeon).", "Together these used 3.3 vCPU-hours."]}}